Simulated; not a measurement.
{"formula": "VMnFeCo", "space_group": "F-43m", "property": "magnetic ground state among collinear orders", "method": {"name": "r²SCAN", "program": "dft", "known_error": "On metals of V to Ni other than oxides and halides in our tests, it told rightly whether a magnet has a net moment or is an antiferromagnet in 82 of 96, made strong magnets' net moments 14% too large on average, and gave moments to 13 of 22 that have no magnetic order. Its competing phases and elements may have used any of our builds. Put on one zero, their energies agreed within 0.13 meV per atom in nine of ten, but about one magnetic run in fifty ended in another state."}, "notes": ["The moments are spins alone, and a site's is that within a sphere whose radius is about 0.4 of its atom's shortest bond.", "The polarisation is averaged over about 0.1 eV.", "Moments that are too large can reverse the polarisation's sign, as they do in iron.", "r²SCAN puts the magnetic metals Cr, Fe and Co too low in energy beside many of their compounds, so one that has been made can seem unstable, most of all where that element is among its competing phases.", "In our tests r²SCAN made most magnetic metals' net moments too large, a few by over half. A weak moment can be several times too large, and even a large one may not be real."], "caution": "Some of these results are doubtful; see the notes after them.", "structure": {"cell": {"a": 5.822}, "sites": [["V", "4a", 0, 0, 0], ["Mn", "4c", 0.25, 0.25, 0.25], ["Fe", "4d", 0.75, 0.75, 0.75], ["Co", "4b", 0.5, 0.5, 0.5]], "relaxed_in": "r²SCAN", "starting_structure": "a calculated one from the Alexandria database"}, "values": {"magnetic_order": "ferrimagnetic", "kind_of_order_is_decided_in_this_method": true, "net_moment_μB_per_formula_unit": 4.96, "magnetisation_T": 1.17, "site_moments_μB": {"V": -1.94, "Mn": 3.1, "Fe": 2.82, "Co": 1.68}, "spin_polarisation_at_fermi_level_percent": 77, "list_of_orders": [{"order": "the ground state's order (spins opposed in all of the Mn–V pairs at 2.52 Å, all of the Fe–V pairs at 2.52 Å and none of the Co–Mn pairs at 2.52 Å)", "energy_meV_per_magnetic_atom": 0}, {"order": "spins opposed in 3/4 of the Mn–V pairs at 2.52 Å, 3/4 of the Fe–V pairs at 2.52 Å and 3/4 of the Co–Mn pairs at 2.52 Å", "energy_meV_per_magnetic_atom": 295}, {"order": "spins opposed in 3/4 of the Mn–V pairs at 2.52 Å, 3/4 of the Fe–V pairs at 2.52 Å and 1/4 of the Co–Mn pairs at 2.52 Å (1.3 μB on V)", "energy_meV_per_magnetic_atom": 309}, {"order": "Fe and Co opposed to Mn (spins opposed in none of the Mn–V pairs at 2.52 Å, all of the Fe–V pairs at 2.52 Å and all of the Co–Mn pairs at 2.52 Å) (1.0 μB on V and 1.2 μB on Co)", "energy_meV_per_magnetic_atom": 390}, {"order": "Fe and Co opposed to Mn (spins opposed in none of the Mn–V pairs at 2.52 Å, all of the Fe–V pairs at 2.52 Å and all of the Co–Mn pairs at 2.52 Å) (1.0 μB on V and 1.3 μB on Co)", "energy_meV_per_magnetic_atom": 390}, {"order": "Fe and Co opposed to Mn (spins opposed in all of the Mn–V pairs at 2.52 Å, none of the Fe–V pairs at 2.52 Å and all of the Co–Mn pairs at 2.52 Å) (1.0 μB on V, 2.0 μB on Fe and 1.2 μB on Co)", "energy_meV_per_magnetic_atom": 398}]}, "ground_state": {"method": "r²SCAN", "program": "dft", "energy_above_hull_meV_per_atom": 19}, "notes_on_the_results": {"notes": ["By their coarse meshes of k-points, the list's energies can be several meV off.", "Spins are opposed in all of the Fe–V pairs at 2.52 Å and in all of the Mn–V pairs at 2.52 Å.", "This is the lowest state found from 20 collinear starts. The list's distances and energies, per V or Mn or Fe or Co atom, are from rougher runs with fewer k-points, on the structure relaxed from parallel spins. Some spins of a parallel start turned over by themselves, so there is no relaxed parallel state to compare with. The list leaves out further states, from +320 up."]}}